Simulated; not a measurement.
{"formula": "Ba4B11O20F", "space_group": "Cmc2_1", "property": "the gap and the moments in a hybrid functional", "method": {"name": "a hybrid functional, starting from the crystal as relaxed in r²SCAN", "program": "dft", "settings": {"hybrid": "B3LYP"}, "run_in": "B3LYP", "as_run": ["The DFT code calculated the crystal as relaxed in r²SCAN, with no atom moved, in B3LYP, which has 20% exact exchange at every range, with parameters fitted to molecules."], "in_general": "Bands and any moments are made self-consistent in the hybrid from the ground state's magnetic order, with atoms held and without spin–orbit coupling. The less a crystal screens, the more exact exchange it needs. In our tests against 125 nonmagnetic solids' measured gaps, HSE06 was mostly nearer where PBE0 gave under 5 eV, which averaged 0.5 too wide. PBE0 was nearer above. Beyond 6.5 eV both fell short. The DFT code gives the levels and the moments, and our own scripts find the band edges among them."}, "notes": ["The DFT code calculated the crystal as relaxed in r²SCAN, with no atom moved, in B3LYP, which has 20% exact exchange at every range, with parameters fitted to molecules."], "structure": {"cell": {"a": 18.841, "b": 10.727, "c": 8.648}, "sites": [["Ba", "4a", 0, 0.0845, 0], ["Ba", "4a", 0, 0.3283, 0.3689], ["Ba", "8b", 0.1728, 0.2519, 0.7037], ["B", "4a", 0, 0.3279, 0.7795], ["B", "8b", 0.0652, 0.4167, 0.0112], ["B", "8b", 0.148, 0.2536, 0.1033], ["B", "8b", 0.1627, 0.0993, 0.3143], ["B", "8b", 0.1798, 0.032, 0.0493], ["B", "8b", 0.19, 0.4671, 0.0295], ["O", "4a", 0, 0.2421, 0.6663], ["O", "4a", 0, 0.4761, 0.0544], ["O", "8b", 0.063, 0.369, 0.8481], ["O", "8b", 0.08, 0.3129, 0.1144], ["O", "8b", 0.1224, 0.4878, 0.5188], ["O", "8b", 0.1425, 0.1435, 0.0029], ["O", "8b", 0.1535, 0.0794, 0.4688], ["O", "8b", 0.1652, 0.0014, 0.214], ["O", "8b", 0.1713, 0.2185, 0.262], ["O", "8b", 0.203, 0.3409, 0.0395], ["O", "8b", 0.2434, 0.4471, 0.5291], ["F", "4a", 0, 0.0888, 0.2957]], "relaxed_in": "r²SCAN", "starting_structure": "a measured one from the Crystallography Open Database"}, "values": {"band_gap_by_B3LYP_in_eV": 7.0}, "notes_on_the_results": {"notes": ["Band gap (B3LYP): 7.00 eV, direct, at Γ. The valence bands are as high at a point near k = (0.08, 0.06, 0.28), to within 0.01 eV. r²SCAN's own gap is 5.59 eV, and direct. Here k is in the reciprocal axes of the conventional cell."]}, "run_times": {"this_calculation": ["B3LYP single point with band energies (72 atoms, 9 k-points, bands at 6 k-points): 2.0 min on 32 vCPUs (Intel Xeon)."]}}